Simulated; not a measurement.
{"formula": "Ni4Pt3Zn", "space_group": "Pmma", "property": "electric field gradients and quadrupole couplings", "method": {"name": "r²SCAN", "program": "our DFT code", "known_error": "These runs use our DFT code's usual PAW data, as the ground state did."}, "notes": ["The gradients are for atoms at rest. Vzz is the tensor's principal value of largest size. A coupling is the size of eQVzz/h, for the isotope's tabulated quadrupole moment Q (Stone, IAEA, INDC(NDS)-0833, 2021). A site's number counts its element's sites in the structure's order.", "Spin–orbit coupling is left out, which can move the gradients at and beside Pt. In our tests it moved some heavy elements' by next to nothing, and Bi's in Bi₂Se₃ by over half.", "The gradients are those of the magnetic state, whose order, uneven filling of the orbitals or slight distortion can give a site a gradient or an asymmetry that the structure's symmetry forbids. Where it makes a site's atoms differ, the largest is given. An NQR line leaves out the hyperfine field of that order, which would split it.", "The remaining notes are on the crystal's structure and ground state.", "r²SCAN can give a metal moments that are too large, or that the real one lacks, and can choose the wrong order."], "caution": "Some of these results are doubtful; see the notes after them.", "structure": {"cell": {"a": 8.565, "b": 5.323, "c": 4.5}, "sites": [["Ni", "4g", 0, 0.2502, 0], ["Ni", "4k", 0.25, 0.2485, 0.3414], ["Pt", "2c", 0, 0, 0.5], ["Pt", "2e", 0.25, 0, 0.8586], ["Pt", "2f", 0.25, 0.5, 0.849], ["Zn", "2d", 0, 0.5, 0.5]], "relaxed_in": "r²SCAN", "starting_structure": "a calculated one from the Alexandria database"}, "values": {"sites": {"Ni1": {"Vzz_1e21_V_per_m2": 1.01, "asymmetry": 0.9, "isotope": "61Ni", "quadrupole_coupling_size_MHz": 3.97, "highest_NQR_line_MHz": 2.24}, "Ni2": {"Vzz_1e21_V_per_m2": -2.08, "asymmetry": 0.71, "isotope": "61Ni", "quadrupole_coupling_size_MHz": 8.14, "highest_NQR_line_MHz": 4.4}, "Pt1": {"Vzz_1e21_V_per_m2": -6.27, "asymmetry": 0.05, "Vzz_axis": "towards a neighbouring Pt"}, "Pt2": {"Vzz_1e21_V_per_m2": -5.49, "asymmetry": 0.98}, "Pt3": {"Vzz_1e21_V_per_m2": -3.99, "asymmetry": 0.25, "Vzz_axis": "along b (towards a neighbouring Pt)"}, "Zn": {"Vzz_1e21_V_per_m2": 2.45, "asymmetry": 0.01, "isotope": "67Zn", "quadrupole_coupling_size_MHz": 7.24, "highest_NQR_line_MHz": 2.17}}}, "ground_state": {"method": "r²SCAN", "program": "our DFT code", "energy_above_hull_meV_per_atom": 54, "magnetic_order": "ferromagnetic"}, "notes_on_the_results": {"notes": ["At Pt2, a coarser mesh of k-points changes the gradient by 8%.", "At Pt3, a coarser mesh of k-points changes the gradient by 12%.", "By Löwdin's projections in our DFT code, Pt1's d orbitals hold 9.13 electrons, and dxy + dx²−y² − (dxz + dyz)/2 − dz² is +0.08, with z along the axis of Vzz; Pt2's d orbitals hold 9.02 electrons, and dxy + dx²−y² − (dxz + dyz)/2 − dz² is +0.02, with z along the axis of Vzz; Pt3's d orbitals hold 9.11 electrons, and dxy + dx²−y² − (dxz + dyz)/2 − dz² is +0.10, with z along the axis of Vzz. These counts move charge from anions to cations, so they compare only between sites with like neighbours, and to about 0.03 electron. A positive imbalance makes Vzz more positive, but uneven p orbitals, which aren't counted, often outweigh it.", "The gradient at Pt1, Pt2 and Pt3 is what is left of large parts that cancel.", "The gradient at Ni1 and Ni2 is less sure than the known error says. In our repeats of gradients over 0.3 × 10²¹ V/m² that passed our other checks, our DFT code's and VASP's sizes differed by over a quarter at 17 of 48 sites of Ni, against 4% of the sites of most other elements.", "At Ni1, Ni2 and Zn, a coarser mesh of k-points may change the gradient by up to a quarter, or by 0.04 × 10²¹ V/m² where it is small.", "We haven't compared a gradient at Pt1, Pt2 and Pt3 with measurement, so the known error doesn't cover it.", "Where the asymmetry is near 1, Vzz's sign and axis say little."]}, "run_times": {"this_property": ["Our DFT code, r²SCAN single point with electric field gradients, 3 runs (16 atoms, 900 k-points, spin-polarised): 80 s to 4.1 min each on 16 vCPUs (Intel Xeon), summing to 9.5 min.", "Our DFT code, r²SCAN search for the lowest filling of the orbitals with electric field gradients (16 atoms, 900 k-points, spin-polarised): 2.6 min on 16 vCPUs (Intel Xeon).", "Our DFT code, r²SCAN single point with electric field gradients on a coarser k-mesh as a check, 3 runs (16 atoms, 450 k-points, spin-polarised): 97 s to 2.6 min each on 16 vCPUs (Intel Xeon), summing to 6.7 min.", "Our DFT code, r²SCAN search for the lowest filling of the orbitals with electric field gradients on a coarser k-mesh as a check (16 atoms, 450 k-points, spin-polarised): 2.6 min on 16 vCPUs (Intel Xeon).", "Our DFT code, r²SCAN single point (16 atoms, 480 k-points, spin-polarised): 4.2 min on 16 vCPUs (Intel Xeon).", "Together these used 6.8 vCPU-hours."]}}